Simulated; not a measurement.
{"material": "amorphous SiO₂/largely crystalline HfO₂ with an oxide layer of 50% Li and 50% P", "family": "dipole layers between amorphous silica and largely crystalline hafnia", "design": {"dopant": "Li", "codopant": "P", "share": 50}, "added_cations_1e14_per_cm2": {"Li": 3.63, "P": 3.63}, "method": "Learned potentials made this structure. NEP89 quenched the two films, and PET-MAD relaxed them, and then, with every mass set to 25 u, melted the middle of the stack at 5000 K, held it at 3200 K for 4.5 ps, cooled it to 1400 K in 9 ps and then to 100 K, and relaxed it. r²SCAN in our DFT code at 500 eV (PAW, Γ point, dipole correction) then relaxed it for up to 12 steps, towards 0.12 eV/Å. Atoms tagged 0 stayed where the potentials put them, and those tagged 2 moved as one body. The undoped stacks' and crystalline oxides' values were calculated beforehand in our DFT code, with the same PAW files. A threshold shift is the vacuum step of a blank, which is the same stack with a layer of HfO₂, less this stack's. In trials with P alone, no chain of bonds joined the silica to the hafnia in 3 of 16 cells. The shift of such a cell is that of two separate faces with the oxide between them, and not of a bonded gate stack.", "check_against_measurements": {"summary": "This method missed its check against measured shifts twice. At first, against the stack with no layer, only three of La, Al, Y, Mg and Sc had the right sign, where four were asked. The blank was brought in after that, and Ti, Ta, Sr and three lanthanides were tried, the last with Y standing in for them in the melt. Differences between layers were then 0.32 V off (root mean square), where 0.25 was allowed and predicting no change gives 0.44. Against the blank, ten of the 11 shifts were too negative, and two of the three measured as positive weren't reproduced. The most negative shift was about twice the largest reported for it, and for the four new elements with negative measured shifts, differences were no better than predicting none. So the check supports a large change's direction, and not its size. Most measured doses are unknown, and two values are inferred from abstracts. The other elements, and the gap, thickness and energy, are unchecked.", "properties": {"threshold shift": {"bar": "missed, with differences between layers 0.32 V off, where 0.25 was allowed and predicting no change gives 0.44, and two of three measured positive shifts not reproduced", "least_change_taken_as_resolved": "0.75 V"}}}, "limits": "There is no silicon channel, gate metal or fixed charge, and the layer was put at the interface by hand. The potentials have no explicit long-range electrostatics. PET-MAD's energies favour large dipoles more than r²SCAN's do, so it probably exaggerates differences between layers. The slab's free faces can set its gap. The melt's height is fixed by an assumed volume for each oxide, which the added thickness mostly repeats.", "zero_of_the_shifts": "The blank only adds HfO₂ to HfO₂, which should shift nothing, yet its vacuum step lies 0.26 ± 0.05 V from that of the stack with no layer, for an unknown cause. So the zero of these shifts is unsure by about that much, and those from the blank were mostly more negative than the measured ones.", "cells": 127, "threshold_shift_V": {"mean": -0.717, "standard_error": 0.1}, "added_thickness_angstrom": {"mean": 2.427, "standard_error": 0.024}, "slab_gap_r2SCAN_plus_HSE06_opening_eV": {"mean": 4.846, "standard_error": 0.072}, "energy_per_cation_from_crystalline_oxide_eV": {"mean": -0.972, "standard_error": 0.033}, "single_cells_shifts_V": [-0.74, -1.34, -1.5, -0.38, -3.55, 0.48, 0.02, -2.9, -1.52, -1.29, -1.94, -2.98, -1.29, -0.53, -1.12, -0.26, -2.03, -0.81, 1.8, 0.89, 0.06, 0.84, -1.6, 1.55, 0.88, -2.16, -0.66, -0.85, -0.57, 2.41, -0.84, -1.35, 0.85, -0.13, -0.81, -0.13, -1.34, -1.28, -1.21, 0.12, -1.24, -0.4, -1.13, -1.65, -1.81, -0.27, 0.07, -1.67, -0.08, -1.36, -2.22, -2.43, -0.18, -0.12, 0.69, -1.51, -1.35, -0.6, -0.82, 0.75, -1.09, -0.14, -2.25, -1.72, -0.61, -0.52, 1.01, -1.7, -1.9, -0.42, 0.91, 0.37, -1.06, -1.5, -1.42, -2.28, -2.28, 0.88, -0.17, -2.34, 3.21, -1.75, -2.72, -0.06, -1.44, -1.52, -0.21, -1.29, -1.5, -0.47, -1.38, 0.38, 0.29, -0.18, 0.33, -0.89, -0.72, -1.36, -0.63, -1.98, -1.89, -0.21, -0.12, 0.92, -0.18, -1.81, -1.54, 0.17, -1.34, 0.01, -2.71, -1.1, 0.42, -1.14, -0.31, 0.9, 0.65, -0.36, -1.11, 0.63, -0.64, -0.61, -0.25, -2.37, -0.29, 0.42, -0.48], "report": "Means over 127 cells, each ± its standard error. Learned potentials melted, quenched and relaxed them, and r²SCAN relaxed their middles further.\nLeft out: 1 because the gap was under 0.2 eV.\nThreshold shift from the blank: −0.72 ± 0.10 V. Single cells scatter by 1.12 V, with quartiles of −1.50, −0.72 and −0.10 V.\nThat is a dipole of −0.26 ± 0.04 D for each added cation, counted positive where the hafnia's side is positive.\nFrom the stack with no layer, the shift would be −0.45 ± 0.10 V. The check against measurements didn't settle which zero is better.\nFormal ionic charges on the same atoms, with no electronic screening, would give −1.25 ± 0.28 V from the blank.\nIn 4 of the cells, HSE06 at fixed atoms moves the shift by −0.04 ± 0.01 V. That isn't included.\nNo measured shift was compared for Li.\nNo measured shift was compared for P.\nLi: effective coordination number 2.9, with Li–O bonds of 1.94 Å. Of its oxygens, 28% also bind Si and 55% Hf. Its depths have a standard deviation of 2.4 Å.\nP: effective coordination number 3.9, with P–O bonds of 1.54 Å. Of its oxygens, 16% also bind Si and 65% Hf. Its depths have a standard deviation of 1.4 Å.\nAgainst the stack with no layer, Si–O–Si bridges change by +1.2 ± 0.2 a cell, and oxygens on just one Si by −2.2 ± 0.3. Against the blank, whose HfO₂ itself opens about two bridges, they change by +3.2 ± 0.2 and −6.3 ± 0.3.\nThickness added to the stack with no layer: +2.43 ± 0.02 Å. The melt was held 2.34 Å taller, by an assumed 32.2 Å³ for each added cation with its oxygen, so this thickness mostly repeats an input.\nGap of the whole slab: 4.85 ± 0.07 eV, against 5.09 in the blank. It is r²SCAN's mean of 3.81 eV, plus the 1.04 eV that HSE06 adds in 4 of the cells.\nIn r²SCAN the highest filled state lies 94% on O, with 37% in the two unmelted outer layers. In r²SCAN the lowest empty state lies 48% on O, 42% on Hf, 9% on Si, with 69% in the two unmelted outer layers. A state's shares are as our DFT code divides it among the atoms, and another division would give other shares.\nEnergy to take in a cation from Li₂O (space group 225, relaxed in r²SCAN in VASP) and P₂O₅ (space group 62, relaxed in r²SCAN in VASP): −0.97 ± 0.03 eV. It includes what the fast quench leaves in the glass.\nIn trials with P alone, no chain of bonds joined the silica to the hafnia in 3 of 16 cells. The shift of such a cell is that of two separate faces with the oxide between them, and not of a bonded gate stack.\nr²SCAN's root mean square force on the melted atoms was 0.25 eV/Å before it relaxed them. The largest force left in a cell has a median of 0.10 eV/Å, and is at most 1.74.", "run_times": ["melt and quench of 2 cells with the learned potential PET-MAD, 64 runs (164 atoms): 2,331 to 5,961 s each on 4 vCPUs (AMD EPYC, Intel Xeon).", "r²SCAN relaxation in our DFT code, 128 runs (164 atoms): 110 to 1,378 s each on 16 vCPUs (AMD EPYC, Intel Xeon).", "HSE06 single point in our DFT code, 4 runs (164 atoms): 411 to 694 s each on 16 vCPUs (AMD EPYC, Intel Xeon)."]}